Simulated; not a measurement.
{"film": "Ir", "face": "Ir(111)", "precursor": "Ir(C2H4)2(acac)", "co_reactants": ["O3"], "abbreviations": {"Hacac": "acetylacetone (enol), C5H8O2", "acac": "acetylacetonate, C5H7O2"}, "about": "A calculated cycle of thermal atomic layer deposition (ALD), in growth on one face of the film itself, so it says nothing of nucleation on another material. Its values are calculated, and use a measurement only where they say so. The precursor and the process may never have been tried, and volatility wasn't calculated. * marks an adsorbed species, (g) a gas and (s) a solid. Formulas show which atoms are joined, and no multiple bonds.", "caveat": "In rev-vdW-DF2's tests of this slab with Cl, CO and an adatom, a finer k-mesh than the energies' moved an energy of adsorption by up to 0.02 eV (1.0%), a wider cell (where the site was the same) by 0.05 eV (2.3%), and more held layers by 0.06 eV (2.9%), where the percentages are of those energies' mean size.", "series": ["Thermal ALD on Ir(111) with O3, in which the metal's precursor changes", "Thermal ALD on Ir(111) from Ir(C2H4)2(acac), in which the co-reactant changes", "Thermal ALD from Ir(C2H4)2(acac) and O3, in which the film or its face changes"], "conditions": "Ir(C2H4)2(acac) at 10 Pa for 2 s, then O3 at 100 Pa for 10 s, each followed by 5 s in vacuum.", "method": {"slab": "The slab was cut from the crystal at rev-vdW-DF2's lattice (a = 3.859 Å), and is 11.1 Å thick, with its lowest 67% of atoms held.", "dft": "Plane-wave PAW DFT in our DFT code. Each adsorbed fragment and each step was calculated alone on a slab about 11 to 14 Å wide. Learned potentials proposed poses and paths, and rev-vdW-DF2 gave the structures and the adsorbates' harmonic vibrations. r²SCAN+rVV10, optB88-vdW and RPBE are single points on those. optB88-vdW is close kin to rev-vdW-DF2, so their agreement shows little. RPBE has no dispersion, and can leave a molecule unbound on those structures, which acts as a false barrier to its landing, so its kinetics means little for bulky precursors.", "network": "The steps were listed by rule: the loss of each ligand, the scissions of small fragments, chosen transfers of H and of ligands, and the ways to volatile products. A step outside that list may be faster. A metal complex or silane that any of our cycles doses is taken only in the pose in which it lands, even where a step makes it on the face. Some have a form that is lower by 0.2 to about 2 eV, so such a step can be far too slow. A larger ligand breaks down only by the one or two routes that a rough search with the learned potential PET-MAD found easiest, and takes H in one order. That choice matters: for one Ru precursor, adding other cycles' carbon fragments cut the growth 7 to 600 times, and the precursor's own deposition thousands of times.", "rates": "Harmonic transition-state theory, on the adsorbates' own modes less a saddle's lowest, with those under 50 cm⁻¹ raised to that, and ideal gases with their full entropy. There's no tunnelling, and equivalent paths count once. Diffusion and a molecule's landing in its adsorbed state are assumed to have no barrier. An atom joins or leaves a solid, with no barrier, as a bare adatom. On a flat face a lone one usually lies well above the solid, so the last ligand may leave more easily at a real step or island. A metal atom can also do so with one of the face's O, as at a kink, and in a further run with one halogen. Either can give etching, which may or may not be real. Where DFT's layers of a compound film's own elements, or of Al or Zn, gather into islands, atoms also pass straight between those and the solids, which can speed etching as well as growth, though a step's values are a lone adatom's. Other atoms first have to leave theirs.", "simulation": "Our own mean-field rate equations, with 15 sites a nm² and nothing fitted to measurements, ran from the clean face for up to 100 cycles. Residues can go on building up for thousands, so even a growth that isn't marked as still changing may later fall, or stop. By-products never return, one with a metal, Si or B but no C or H leaves no faster than its vapour pressure in that functional allows (where it isn't also a reactant, and the calculated solids and 100 Pa of O2 can make it up; RPBE's is often many powers of ten above the others', and can give false etching), and the face keeps its structure. In a cycle, residues stay on top and block the face, and a solid that their chemical potentials favour is only noted. The precursor was also run by itself, on the steps that all its cycles on this face share, and once more with its metal's carbides, nitrides, oxides and phosphides free to grow and one atomic layer of the film within reach. Any carbon of its own can also become graphite, with no barrier, in a third such run, and in no other. In those three its own O, and its N except on a nitride, are crowded as its other fragments are. No other solid has a surface of its own, so the model can miss the growth of an oxide that ends a real window. The cycles ended sooner only where they repeated exactly, or were very slow to integrate. Any others are marked as still changing if their deposit varied by over 5% plus 0.005 atoms a nm² in the last 30, unless they swing. A swing's mean can depend on the time steps. Bare foreign adatoms that are under 1e-20 a site name no solid, unless the face also holds islands of them, or bare carbon chains.", "crowding": "A fragment's binding weakens as in DFT's layers of it, or of one with the same two or more atoms other than H, and steeply beyond the densest, which a small cell can make too sharp for a large ligand. Any other, and NH3, is raised by the layer's spreading pressure times its van der Waals footprint, and if it's volatile by at most its binding. Any attraction in DFT's layers is left out, unless single atoms gather into islands. A gas with a calculated vapour pressure counts as volatile above 1e-4 Pa, a sharp switch that can itself start or stop the growth. Only this cycle's own layers lend their curves, so another cycle on this face may crowd the same fragment differently. A molecule that may lie on top of the layer takes almost no room, so one that evaporates slowly can pile up past a layer. A metal complex's saddle is raised as its reactants are, and any other by the mean of its two sides. There are no hydrogen bonds between unlike species, so NH3 and H2O are hindered too much. In 5678 of our rev-vdW-DF2 calculations of a fragment or a saddle in a layer of another, made after this rule was chosen, the mean rise was 0.52 eV, and 0.80 eV by this rule, whose mean error was 0.50 eV (77% of the rises' mean size). 40% of those layers were of O, CO, Cl or F, and 75% on pure metals. A full layer can jam, since a step's products need their whole size in it, which can give a false lack of growth. Growth can be very sensitive to those sizes: making one residue 7% smaller cut one cycle's a hundredfold, and giving fragments that differ only in H their own sizes, in place of one, moved some onsets by over 200 K, in several functionals alike. The model also assumes that H crowds only H, that bare metal atoms crowd only each other, that a co-reactant's own O, N, halogen, Si, B, Al or Zn species crowd only each other (but for O beside a halide or oxide precursor), and that all the rest crowd each other. In DFT's layers those groups do crowd each other. The assumption stands in for a real layer's defects and for reactions on top of it, so the groups' amounts can add up to more than a real face holds. One further run has a single group. Where a layer was calculated in two cells, and its lone fragment binds more strongly in the wider one than in the narrower, that gain is left out, as is any smaller repulsion."}, "checks_against_measurements": ["This model missed our pass mark against published processes (70% of each outcome right, and temperatures within 50 K, better than guessing their median and 75% in order). So did an earlier version, whose cases guided its changes. It ran at its own doses, on flat faces, and is fitted to no case, but wasn't built blind to any. Growth counted, self-limited or not, at any temperature that the paper tried, unless one foreign solid stayed favoured. The figures are rev-vdW-DF2's. Its new cases are too few for a pass. Of 6 processes that grew the metal, it grew it in 3, but all of those are just old cases with one more dose. In 6 that grew an oxide or a nitride, it grew no metal, but nothing else either. For 7 precursors, its temperatures of decomposition were a mean 219 K from the published ones (42% of the absolute temperature; +162 K with its sign), or 120 K (23%; +40 K) if their carbon can become graphite, against 85 K for guessing their median. Many of the published ones are only upper bounds, and one is disputed. On the old cases, which are no test of the changes, it grew the metal in 19 of the 24 that did (RPBE in 4, and rev-vdW-DF2 in 2 if every adsorbate crowds every other), and wrongly in 3 of the 11 that didn't. It was off by 78 K (16%; +58 K) in 18 lowest reported temperatures of growth, against 47 K for guessing, and by 267 K (50%; +255 K) in 8 of decomposition, or 126 K (24%; +37 K) with graphite, against 86 K. Temperatures outside 50 to 650 °C count as those ends, and without graphite 9 of the 15 precursors didn't decompose below 650 °C. Most of the processes that grew the metal burn the ligands of Ru, Rh or Ir, and none confirms the model's growth from a chloride, or of a silicide or an aluminide.", "Against the tabulated enthalpies of 26 whole reactions of 12 precursors (halides, carbonyls and RuO₄), for each molecule of precursor, the mean absolute error was 1.57 eV (47% of the mean size) in rev-vdW-DF2, 1.59 (47%) in r²SCAN+rVV10, 1.94 (57%) in optB88-vdW and 1.76 (52%) in RPBE. Every one was too far uphill in every method, so the methods' spread doesn't show this error. VASP repeated three of them in all but RPBE, and was a further 0.05 to 0.36 eV uphill (2% to 13% of the error). In rev-vdW-DF2, 93 differences between them of over 0.3 eV (5.1 on average) were 15% off, and 95% had the right sign. So rev-vdW-DF2 missed our pass mark (0.5 eV and 15%). For 3 that burn two precursors' ligands, the mean absolute error was 5.53 eV (8.9% of the mean size) in rev-vdW-DF2, 4.46 (7.1%) in r²SCAN+rVV10, 5.67 (9.1%) in optB88-vdW and 4.88 (7.8%) in RPBE. So rev-vdW-DF2 missed our pass mark (the same).", "Against 15 barriers of small molecules on Ru, Rh, Ir and NiAl, derived from measurements (three are those of functionals that match molecular beams, one of them RPBE), the mean absolute error was 0.41 eV (46% of the mean size) in rev-vdW-DF2, 0.50 (55%) in r²SCAN+rVV10, 0.35 (39%) in optB88-vdW and 0.16 (18%) in RPBE. On average rev-vdW-DF2 put the 7 from the gas 0.56 eV (77%) too low, the 5 splittings on the surface 0.29 eV (31%) too low and the 3 recombinations 0.28 eV (22%) too high. In rev-vdW-DF2, 29 differences between them of over 0.2 eV (0.87 on average) were 58% off, and 86% had the right sign. So rev-vdW-DF2 missed our pass mark (0.2 eV and 25%, with differences under 50% off and 85% right in sign). RPBE met it. Trends between faces are barely tested. No measured case had a halogen, a precursor or a large ligand, or was on Mo or a silicide.", "Against 9 binding energies of H, O and small molecules on Ru, Rh and Ir, derived from measurements, the mean absolute error was 0.33 eV (29% of the mean size) in rev-vdW-DF2, 0.49 (43%) in r²SCAN+rVV10, 0.33 (29%) in optB88-vdW and 0.29 (25%) in RPBE. In rev-vdW-DF2, all of them were too strong. RPBE's error is mostly that of NH₃ and two alkanes, which it binds too weakly or not at all. In rev-vdW-DF2, 7 differences between them of over 0.2 eV (0.61 on average) were 25% off, and 100% had the right sign. So rev-vdW-DF2 missed our pass mark (0.2 eV and 25%, with differences under 50% off and 85% right in sign). Trends between faces are barely tested. No measured case had a halogen, a precursor or a large ligand, or was on Mo or a compound."], "this_network": {"fragments": 62, "steps": {"with a saddle": 115, "with no saddle on their lowest proposed path": 3, "with an estimated top": 3, "left out for want of a value": 2}, "layers": 12, "left_out": ["Ir(C2H4)2(acac)* + O* → Ir(C2H4)2* + CH3C(O)2CHC(CH3)O*", "CH3CH* + O* → CH3C* + OH*"]}, "how_steps_are_given": "Each functional's list is the reaction energy and the barrier (electronic, in eV), and log10 of the rate constant per second at 200, 300 and 400 °C. All are for the bare face, and count from reactants that lie apart, so crowding changes them. A rate is the constant times each reactant's coverage, and a landing's is for one site at its dose's pressure. The bonds and the prefactor are rev-vdW-DF2's, and the prefactor goes with the electronic barrier at 300 °C. The lists of fastest steps rank only scissions, chosen transfers and desorption, and not additions or most other reverse steps, which may be faster.", "cycle": {"simulation": "rev-vdW-DF2's at 275 °C", "outcome": "self-limited growth", "its last cycle's balance for each Ir atom, to two figures, without traces but with side reactions, which an endless supply of gas can make huge": "Ir(C2H4)2(acac)(g) + 570000 O3(g) → Ir(s) + 0.07 Hacac(g) + 1.1 C2H4(g) + 6 CO2(g) + 0.59 CO(g) + 1.8 H2(g) + 850000 O2(g) + 3.4 H2O(g)", "route": "One closed route along that cycle's net flows, for one unit of Ir. Others run beside it, so its net reaction needn't be the balance.", "net": {"reaction": "Ir(C2H4)2(acac)(g) + 47/2 O3(g) → Ir(s) + 9 CO2(g) + 47/2 O2(g) + 15/2 H2O(g)", "electronic energy, and free energy at 200, 300 and 400 °C with each gas at 1 bar, in eV": {"rev-vdW-DF2": [-80.51, -90.79, -93.01, -95.17], "r²SCAN+rVV10": [-91.49, -101.78, -104.0, -106.16], "optB88-vdW": [-81.49, -91.78, -94.0, -96.16], "RPBE": [-83.76, -94.05, -96.27, -98.43]}, "agreement": "The functionals agree on the sign at 300 °C, where they differ by up to 10.99 eV, or 11% of its mean size.", "by_other_methods": {"about": "Enthalpy at 298 K, partly from measurement. The gases and the solid's free atoms are in each method, in Gaussians, with rev-vdW-DF2's vibrations. The atoms condense by their elements' measured enthalpies of sublimation (CRC Handbook, 2000), and a compound forms from its elements in rev-vdW-DF2. It has no spin–orbit coupling, whose lowering of a heavy atom would put deposition further downhill. No rate or simulation uses it. Against the tabulated enthalpies of 12 reductions of gaseous halides and oxides by H₂, the mean absolute error was 0.46 eV (20% of the mean size) in ωB97M-V, 0.55 (23%) in ωB97M(2) and 0.35 (15%) in CCSD(T). So ωB97M-V missed our pass mark (0.5 eV and 15%). On the 26 reactions by which the slabs' methods were checked, the mean absolute error was 0.72 eV (21% of the mean size) in ωB97M-V, 0.85 (25%) in ωB97M(2) and 0.32 (9.4%) in CCSD(T). On the 3 that burn ligands, the mean absolute error was 1.68 eV (2.7% of the mean size) in ωB97M-V, 1.68 (2.7%) in ωB97M(2) and 0.32 (2.1%) in CCSD(T) (on the 1 that gave a value). No scored case had Rh or Ir.", "enthalpy_at_25_°C_eV": {"CCSD(T)": -89.33, "ωB97M-V": -96.36, "ωB97M(2)": -95.0}}}, "doses": [{"dose": "Ir(C2H4)2(acac)", "sum": "Ir(C2H4)2(acac)(g) + 6 O* → Ir(s) + 2 CO2(g) + 4 H2O(g) + 7 CH*", "steps": [{"step": "Ir(C2H4)2(acac)(g) → Ir(C2H4)2(acac)*", "rev-vdW-DF2": [-2.49, 0.0, 3.6, 3.6, 3.6], "r²SCAN+rVV10": [-3.06, 0.0, 3.6, 3.6, 3.6], "optB88-vdW": [-2.48, 0.0, 3.6, 3.6, 3.6], "RPBE": [0.33, 0.33, -7.3, -6.5, -6.0]}, {"step": "Ir(C2H4)2(acac)* → Ir(C2H4)2* + acac*", "note": "Its top is the highest of several saddles.", "rev-vdW-DF2": [-0.51, 0.44, 8.9, 9.6, 10.2], "r²SCAN+rVV10": [-0.61, 0.47, 8.6, 9.4, 10.0], "optB88-vdW": [-0.42, 0.46, 8.7, 9.5, 10.1], "RPBE": [-0.75, 0.32, 10.2, 10.7, 11.1], "bonds_at_the_saddle": "Ir–O 2.61 Å", "log10_prefactor": 13.5}, {"step": "acac* → CH3C(CH)O* + CH3CO*", "rev-vdW-DF2": [-0.71, 0.39, 9.1, 9.8, 10.3], "r²SCAN+rVV10": [-0.8, 0.41, 9.0, 9.7, 10.2], "optB88-vdW": [-0.7, 0.37, 9.3, 10.0, 10.4], "RPBE": [-0.94, 0.36, 9.5, 10.1, 10.6], "bonds_at_the_saddle": "C–C 2.10 Å", "log10_prefactor": 13.2}, {"step": "Ir(C2H4)2* → Ir(C2H4)* + C2H4*", "rev-vdW-DF2": [-0.24, 0.26, 10.0, 10.4, 10.7], "r²SCAN+rVV10": [-0.21, 0.28, 9.7, 10.2, 10.5], "optB88-vdW": [-0.24, 0.27, 9.8, 10.3, 10.6], "RPBE": [-0.31, 0.32, 9.4, 9.9, 10.2], "bonds_at_the_saddle": "Ir–C 2.86 Å", "log10_prefactor": 12.7}, {"step": "CH3C(CH)O* → CH3CO* + CH*", "rev-vdW-DF2": [-0.5, 0.61, 6.7, 7.7, 8.4], "r²SCAN+rVV10": [-0.59, 0.6, 6.7, 7.8, 8.5], "optB88-vdW": [-0.45, 0.69, 5.8, 7.0, 7.8], "RPBE": [-0.42, 0.76, 5.1, 6.4, 7.3], "bonds_at_the_saddle": "C–C 1.77 Å", "log10_prefactor": 13.1}, {"step": "Ir(C2H4)* → Ir* + C2H4*", "rev-vdW-DF2": [0.68, 1.09, 0.6, 2.5, 3.9], "r²SCAN+rVV10": [0.74, 1.11, 0.4, 2.4, 3.8], "optB88-vdW": [0.67, 1.12, 0.3, 2.3, 3.7], "RPBE": [1.04, 1.48, -3.6, -0.9, 1.0], "bonds_at_the_saddle": "Ir–C 2.36 Å", "log10_prefactor": 12.1}, {"step": "C2H4* → CH2CH* + H*", "times": "2", "rev-vdW-DF2": [-0.17, 0.28, 10.9, 11.2, 11.4], "r²SCAN+rVV10": [-0.25, 0.2, 11.7, 11.8, 12.0], "optB88-vdW": [-0.08, 0.4, 9.6, 10.1, 10.5], "RPBE": [-0.06, 0.39, 9.7, 10.2, 10.6], "bonds_at_the_saddle": "C–H 1.48 Å", "log10_prefactor": 13.6}, {"step": "CH2CH* → C2H2* + H*", "times": "2", "rev-vdW-DF2": [-0.35, 0.32, 10.6, 11.1, 11.4], "r²SCAN+rVV10": [-0.48, 0.21, 11.8, 12.0, 12.2], "optB88-vdW": [-0.29, 0.42, 9.5, 10.2, 10.6], "RPBE": [-0.29, 0.38, 10.0, 10.5, 10.9], "bonds_at_the_saddle": "C–H 1.37 Å", "log10_prefactor": 13.8}, {"step": "C2H2* → 2 CH*", "times": "2", "rev-vdW-DF2": [-0.63, 0.63, 6.7, 7.7, 8.5], "r²SCAN+rVV10": [-0.71, 0.61, 6.9, 7.9, 8.7], "optB88-vdW": [-0.56, 0.67, 6.2, 7.4, 8.2], "RPBE": [-0.58, 0.66, 6.4, 7.5, 8.3], "bonds_at_the_saddle": "C–C 2.33 Å", "log10_prefactor": 13.3}, {"step": "Ir* → Ir(s)", "reaction_energy_eV": {"rev-vdW-DF2": -1.83, "r²SCAN+rVV10": -1.93, "optB88-vdW": -1.73, "RPBE": -1.72}}, {"step": "CH3CO* + O* → CH3C(O)O*", "times": "2", "rev-vdW-DF2": [-0.36, 1.0, 1.7, 3.5, 4.8], "r²SCAN+rVV10": [-0.37, 1.04, 1.3, 3.2, 4.6], "optB88-vdW": [-0.38, 1.03, 1.4, 3.3, 4.6], "RPBE": [-0.57, 1.1, 0.6, 2.7, 4.1], "bonds_at_the_saddle": "C–O 1.69 Å", "log10_prefactor": 12.4}, {"step": "CH3C(O)O* → CH2C(O)O* + H*", "times": "2", "rev-vdW-DF2": [0.4, 1.3, -0.1, 2.1, 3.6], "r²SCAN+rVV10": [0.25, 1.21, 0.9, 2.9, 4.3], "optB88-vdW": [0.49, 1.42, -1.4, 1.0, 2.7], "RPBE": [0.81, 1.68, -4.1, -1.3, 0.8], "bonds_at_the_saddle": "C–H 1.44 Å", "log10_prefactor": 13.5}, {"step": "CH2C(O)O* → CHC(O)O* + H*", "times": "2", "rev-vdW-DF2": [0.13, 0.65, 7.8, 8.9, 9.6], "r²SCAN+rVV10": [0.24, 0.77, 6.6, 7.9, 8.8], "optB88-vdW": [0.16, 0.71, 7.3, 8.4, 9.2], "RPBE": [-0.07, 0.45, 10.0, 10.6, 11.1], "bonds_at_the_saddle": "C–H 1.48 Å", "log10_prefactor": 14.6}, {"step": "CHC(O)O* → CO2* + CH*", "times": "2", "rev-vdW-DF2": [-0.68, 0.59, 7.8, 8.8, 9.5], "r²SCAN+rVV10": [-0.68, 0.59, 7.8, 8.8, 9.6], "optB88-vdW": [-0.7, 0.65, 7.2, 8.3, 9.1], "RPBE": [-1.05, 0.65, 7.1, 8.3, 9.1], "bonds_at_the_saddle": "C–C 1.86 Å", "log10_prefactor": 14.0}, {"step": "CO2* → CO2(g)", "times": "2", "rev-vdW-DF2": [0.17, 0.17, 12.3, 12.5, 12.6], "r²SCAN+rVV10": [0.26, 0.26, 11.4, 11.7, 11.9], "optB88-vdW": [0.22, 0.22, 11.8, 12.0, 12.2], "RPBE": [-0.1, 0.0, 13.0, 13.1, 13.1], "log10_prefactor": 14.0}, {"step": "H* + O* → OH*", "times": "8", "rev-vdW-DF2": [0.26, 1.18, 1.0, 3.1, 4.6], "r²SCAN+rVV10": [0.29, 1.33, -0.6, 1.8, 3.5], "optB88-vdW": [0.25, 1.21, 0.7, 2.9, 4.4], "RPBE": [0.2, 1.17, 1.1, 3.2, 4.7], "bonds_at_the_saddle": "O–H 1.43 Å", "log10_prefactor": 13.5}, {"step": "2 OH* → H2O* + O*", "times": "4", "rev-vdW-DF2": [-0.49, 0.0, 13.0, 13.1, 13.1], "r²SCAN+rVV10": [-0.47, 0.0, 13.0, 13.1, 13.1], "optB88-vdW": [-0.48, 0.0, 13.0, 13.1, 13.1], "RPBE": [-0.58, 0.0, 13.0, 13.1, 13.1], "bonds_at_the_saddle": "O–H 1.23 Å, H–O 1.20 Å", "log10_prefactor": 13.1}, {"step": "H2O* → H2O(g)", "times": "4", "rev-vdW-DF2": [0.53, 0.53, 10.0, 10.8, 11.3], "r²SCAN+rVV10": [0.7, 0.7, 8.2, 9.3, 10.1], "optB88-vdW": [0.52, 0.52, 10.1, 10.9, 11.4], "RPBE": [0.08, 0.08, 13.0, 13.1, 13.1], "log10_prefactor": 15.5}]}, {"dose": "O3", "sum": "47/2 O3(g) + 7 CH* → 7 CO2(g) + 47/2 O2(g) + 7/2 H2O(g) + 6 O*", "steps": [{"step": "O3(g) → O3*", "times": "47/2", "rev-vdW-DF2": [-2.67, 0.0, 5.1, 5.0, 5.0], "r²SCAN+rVV10": [-3.07, 0.0, 5.1, 5.0, 5.0], "optB88-vdW": [-2.73, 0.0, 5.1, 5.0, 5.0], "RPBE": [-1.75, 0.0, 5.1, 5.0, 5.0]}, {"step": "O3* → O2* + O*, with no saddle by assumption", "times": "47/2", "note": "Many starts of O3* fell apart as they relaxed on the learned potential PET-MAD, so the simulation lets it split and rejoin with no saddle, beside any path that has one. DFT didn't test that.", "reaction_energy_eV": {"rev-vdW-DF2": -2.21, "r²SCAN+rVV10": -2.34, "optB88-vdW": -2.23, "RPBE": -2.12}}, {"step": "O2* → O2(g)", "times": "47/2", "rev-vdW-DF2": [1.59, 1.59, 0.3, 3.2, 5.1], "r²SCAN+rVV10": [1.55, 1.55, 0.8, 3.6, 5.5], "optB88-vdW": [1.61, 1.61, 0.2, 3.0, 5.0], "RPBE": [0.87, 0.87, 8.0, 9.5, 10.5], "log10_prefactor": 17.2}, {"step": "CH* + O* → HCO*", "times": "7", "rev-vdW-DF2": [0.29, 1.7, -4.9, -1.7, 0.5], "r²SCAN+rVV10": [0.35, 1.84, -6.3, -2.9, -0.5], "optB88-vdW": [0.21, 1.69, -4.7, -1.6, 0.6], "RPBE": [0.12, 1.67, -4.5, -1.4, 0.8], "bonds_at_the_saddle": "C–O 1.88 Å", "log10_prefactor": 13.2}, {"step": "HCO* → CO* + H*", "times": "7", "rev-vdW-DF2": [-1.07, 0.51, 8.8, 9.6, 10.2], "r²SCAN+rVV10": [-1.16, 0.61, 7.7, 8.8, 9.5], "optB88-vdW": [-1.07, 0.5, 8.9, 9.7, 10.3], "RPBE": [-1.24, 0.36, 10.4, 10.9, 11.3], "bonds_at_the_saddle": "C–H 1.18 Å", "log10_prefactor": 14.1}, {"step": "CO* + O* → CO2*", "times": "7", "rev-vdW-DF2": [0.8, 1.28, -0.9, 1.5, 3.2], "r²SCAN+rVV10": [0.99, 1.42, -2.3, 0.4, 2.2], "optB88-vdW": [0.75, 1.3, -1.0, 1.4, 3.0], "RPBE": [0.36, 1.35, -1.5, 1.0, 2.7], "bonds_at_the_saddle": "O–C 1.76 Å", "log10_prefactor": 12.8}, {"step": "CO2* → CO2(g)", "times": "7", "values": "as above"}, {"step": "H* + O* → OH*", "times": "7", "values": "as above"}, {"step": "2 OH* → H2O* + O*", "times": "7/2", "values": "as above"}, {"step": "H2O* → H2O(g)", "times": "7/2", "values": "as above"}]}]}, "competing_reactions": {"fastest_steps_of_each_reactant_and_ligand": {"Ir(C2H4)2(acac)*": [{"step": "Ir(C2H4)2(acac)* + H* → Ir(C2H4)2* + Hacac*", "note": "Its top isn't a converged saddle, but is held where a learned potential's was.", "rev-vdW-DF2": [-0.41, 0.37, 10.7, 11.3, 11.7], "r²SCAN+rVV10": [-0.48, 0.55, 8.8, 9.7, 10.4], "optB88-vdW": [-0.3, 0.38, 10.6, 11.2, 11.6], "RPBE": [-0.61, 0.12, 13.0, 13.1, 13.1], "log10_prefactor": 14.6}, {"step": "Ir(C2H4)2(acac)* → Ir(CH3C(O)CC(CH3)O)(C2H4)2* + H*", "rev-vdW-DF2": [-0.61, 0.67, 8.8, 9.7, 10.4], "r²SCAN+rVV10": [-0.7, 0.67, 8.8, 9.7, 10.4], "optB88-vdW": [-0.52, 0.78, 7.6, 8.8, 9.6], "RPBE": [-0.67, 0.61, 9.4, 10.3, 10.9], "bonds_at_the_saddle": "C–H 1.59 Å", "log10_prefactor": 15.6}, {"step": "Ir(C2H4)2(acac)* → Ir(C2H4)2* + acac*", "values": "as above"}, {"step": "Ir(C2H4)2(acac)* → Ir(C2H4)2(acac)(g)", "rev-vdW-DF2": [2.49, 2.49, -6.1, -1.5, 1.6], "r²SCAN+rVV10": [3.06, 3.06, -12.2, -6.6, -2.6], "optB88-vdW": [2.48, 2.48, -6.0, -1.5, 1.7], "RPBE": [-0.33, 0.0, 13.0, 13.1, 13.1], "log10_prefactor": 20.3}], "O3*": [{"step": "O3* → O2* + O*", "note": "Its lowest proposed path had no saddle. Any further barrier is the height of a pose on that path over the lowest one.", "rev-vdW-DF2": [-2.21, 0.0, 12.6, 12.5, 12.5], "r²SCAN+rVV10": [-2.34, 0.0, 12.9, 12.9, 12.8], "optB88-vdW": [-2.23, 0.0, 12.8, 12.8, 12.7], "RPBE": [-2.12, 0.04, 12.0, 12.1, 12.1], "log10_prefactor": 12.5}, {"step": "O3* → O3(g)", "rev-vdW-DF2": [2.67, 2.67, -11.4, -6.6, -3.2], "r²SCAN+rVV10": [3.07, 3.07, -15.6, -10.0, -6.2], "optB88-vdW": [2.73, 2.73, -12.0, -7.1, -3.6], "RPBE": [1.75, 1.75, -1.5, 1.6, 3.7], "log10_prefactor": 16.9}], "C2H4*": [{"step": "C2H4* → CH2CH* + H*", "values": "as above"}, {"step": "C2H4* → C2H4(g)", "rev-vdW-DF2": [1.39, 1.39, 2.7, 5.1, 6.8], "r²SCAN+rVV10": [1.6, 1.6, 0.4, 3.2, 5.2], "optB88-vdW": [1.35, 1.35, 3.1, 5.5, 7.1], "RPBE": [0.61, 0.61, 11.0, 12.0, 12.7], "log10_prefactor": 17.3}, {"step": "C2H4* + O* → CH2CH* + OH*", "rev-vdW-DF2": [0.09, 1.26, 0.9, 3.0, 4.5], "r²SCAN+rVV10": [0.05, 1.34, 0.1, 2.3, 3.9], "optB88-vdW": [0.17, 1.33, 0.2, 2.4, 4.0], "RPBE": [0.14, 1.34, 0.2, 2.4, 3.9], "bonds_at_the_saddle": "C–H 1.37 Å, H–O 1.24 Å", "log10_prefactor": 14.1}], "acac*": [{"step": "acac* → CH3C(O)CC(CH3)O* + H*", "rev-vdW-DF2": [-0.39, 0.5, 9.4, 10.2, 10.7], "r²SCAN+rVV10": [-0.48, 0.52, 9.2, 10.0, 10.5], "optB88-vdW": [-0.36, 0.51, 9.2, 10.0, 10.6], "RPBE": [-0.46, 0.32, 11.2, 11.7, 12.0], "bonds_at_the_saddle": "C–H 1.48 Å", "log10_prefactor": 14.5}, {"step": "acac* → CH3C(CH)O* + CH3CO*", "values": "as above"}, {"step": "acac* + O* → CH3C(O)CC(CH3)O* + OH*", "rev-vdW-DF2": [-0.13, 0.83, 5.7, 7.0, 8.0], "r²SCAN+rVV10": [-0.19, 0.88, 5.2, 6.6, 7.7], "optB88-vdW": [-0.11, 0.83, 5.6, 7.0, 8.0], "RPBE": [-0.26, 0.64, 7.7, 8.8, 9.5], "bonds_at_the_saddle": "C–H 1.28 Å, H–O 1.40 Å", "log10_prefactor": 14.4}]}, "the_precursor_alone": {"about": "One dose and purge of the precursor on the clean face at 400 °C, in rev-vdW-DF2's simulation.", "gases_given_off_less_taken_up_per_nm2": {"H2(g)": 7.9, "CO(g)": 3.4, "Ir(C2H4)2(acac)(g)": -1.8, "C2H4(g)": 1.7, "C2H2(g)": 1.2, "Hacac(g)": 0.11, "CH2CO(g)": 0.0063}, "left_on_each_nm2": {"C*": 3.2, "CH*": 1.2, "C2*": 0.9, "CHC*": 0.27}, "one_of_its_routes": "Ir(C2H4)2(acac)(g) → Ir(s) + 2 C2H4(g) + 2 CO(g) + 5/2 H2(g) + 2 CH* + C*", "steps": [{"step": "Ir(C2H4)2(acac)(g) → Ir(C2H4)2(acac)*", "values": "as above"}, {"step": "Ir(C2H4)2(acac)* → Ir(CH3C(O)CC(CH3)O)(C2H4)2* + H*", "values": "as above"}, {"step": "Ir(CH3C(O)CC(CH3)O)(C2H4)2* → Ir(C2H4)2* + CH3C(O)CC(CH3)O*", "note": "Its lowest proposed path had no saddle. Any further barrier is the height of a pose on that path over the lowest one.", "rev-vdW-DF2": [-0.29, 0.11, 11.4, 11.6, 11.8], "r²SCAN+rVV10": [-0.39, 0.14, 11.2, 11.4, 11.6], "optB88-vdW": [-0.26, 0.06, 11.9, 12.0, 12.1], "RPBE": [-0.54, 0.1, 11.6, 11.7, 11.9], "log10_prefactor": 12.6}, {"step": "CH3C(O)CC(CH3)O* → CH3C(C)O* + CH3CO*", "rev-vdW-DF2": [-0.19, 0.73, 5.0, 6.3, 7.1], "r²SCAN+rVV10": [-0.17, 0.74, 4.9, 6.2, 7.1], "optB88-vdW": [-0.17, 0.83, 4.0, 5.4, 6.4], "RPBE": [-0.48, 0.88, 3.5, 5.0, 6.0], "bonds_at_the_saddle": "C–C 1.90 Å", "log10_prefactor": 12.7}, {"step": "Ir(C2H4)2* → Ir(C2H4)* + C2H4*", "values": "as above"}, {"step": "CH3C(C)O* → CH3CO* + C*", "rev-vdW-DF2": [-0.16, 0.63, 5.1, 6.3, 7.0], "r²SCAN+rVV10": [-0.36, 0.52, 6.3, 7.2, 7.8], "optB88-vdW": [-0.11, 0.71, 4.3, 5.6, 6.5], "RPBE": [0.12, 0.95, 1.7, 3.4, 4.6], "bonds_at_the_saddle": "C–C 1.96 Å", "log10_prefactor": 11.8}, {"step": "Ir(C2H4)* → Ir* + C2H4*", "values": "as above"}, {"step": "CH3CO* → CH2CO* + H*", "times": "2", "rev-vdW-DF2": [0.23, 0.95, 3.2, 4.7, 5.8], "r²SCAN+rVV10": [0.11, 0.88, 3.9, 5.4, 6.4], "optB88-vdW": [0.33, 1.08, 1.8, 3.5, 4.8], "RPBE": [0.49, 1.19, 0.6, 2.6, 4.0], "bonds_at_the_saddle": "C–H 1.48 Å", "log10_prefactor": 13.1}, {"step": "CH2CO* → CHCO* + H*", "times": "2", "rev-vdW-DF2": [-0.23, 0.38, 10.8, 11.3, 11.7], "r²SCAN+rVV10": [-0.17, 0.45, 10.1, 10.7, 11.2], "optB88-vdW": [-0.22, 0.42, 10.3, 10.9, 11.4], "RPBE": [-0.35, 0.26, 12.1, 12.4, 12.6], "bonds_at_the_saddle": "C–H 1.43 Å", "log10_prefactor": 14.7}, {"step": "CHCO* → CO* + CH*", "times": "2", "rev-vdW-DF2": [-1.31, 0.41, 9.4, 10.1, 10.6], "r²SCAN+rVV10": [-1.49, 0.37, 9.9, 10.5, 10.9], "optB88-vdW": [-1.3, 0.44, 9.2, 9.9, 10.4], "RPBE": [-1.37, 0.39, 9.6, 10.3, 10.8], "bonds_at_the_saddle": "C–C 1.66 Å", "log10_prefactor": 13.7}, {"step": "C2H4* → C2H4(g)", "times": "2", "values": "as above"}, {"step": "CO* → CO(g)", "times": "2", "rev-vdW-DF2": [2.18, 2.18, -6.5, -2.7, 0.0], "r²SCAN+rVV10": [2.43, 2.43, -9.2, -4.8, -1.8], "optB88-vdW": [2.13, 2.13, -6.0, -2.3, 0.4], "RPBE": [1.8, 1.8, -2.5, 0.7, 2.9], "log10_prefactor": 16.5}, {"step": "2 H* → H2*", "times": "5/2", "rev-vdW-DF2": [0.96, 1.01, 4.0, 6.0, 7.3], "r²SCAN+rVV10": [1.18, 1.19, 2.2, 4.4, 6.0], "optB88-vdW": [0.88, 0.95, 4.7, 6.5, 7.8], "RPBE": [0.77, 0.93, 4.9, 6.7, 7.9], "bonds_at_the_saddle": "H–H 0.76 Å", "log10_prefactor": 14.9}, {"step": "H2* → H2(g)", "times": "5/2", "rev-vdW-DF2": [0.05, 0.05, 11.1, 11.0, 11.0], "r²SCAN+rVV10": [0.06, 0.06, 11.0, 10.9, 10.9], "optB88-vdW": [0.06, 0.06, 11.0, 10.9, 10.9], "RPBE": [-0.02, 0.0, 11.8, 11.6, 11.5], "log10_prefactor": 11.4}, {"step": "Ir* → Ir(s)", "values": "as above"}]}, "by_thermodynamics": {"about": "Each reactant's most favourable overall reaction by itself or with the film, whatever its rate, among the calculated solids and this network's gases, by rev-vdW-DF2's free energy at 300 °C.", "Ir(C2H4)2(acac)": {"reaction": "Ir(C2H4)2(acac)(g) → Ir(s) + 17/4 C(s) + CO2(g) + 15/4 CH4(g)", "electronic energy, and free energy at 200, 300 and 400 °C with each gas at 1 bar, in eV": {"rev-vdW-DF2": [-4.35, -6.82, -7.28, -7.73], "r²SCAN+rVV10": [-4.37, -6.84, -7.31, -7.76], "optB88-vdW": [-4.28, -6.75, -7.21, -7.66], "RPBE": [-4.21, -6.68, -7.14, -7.59]}, "agreement": "The functionals agree on the sign at 300 °C, where they differ by up to 0.17 eV, or 2% of its mean size."}, "O3": {"reaction": "3/2 Ir(s) + O3(g) → 3/2 IrO2(s)", "electronic energy, and free energy at 200, 300 and 400 °C with each gas at 1 bar, in eV": {"rev-vdW-DF2": [-5.52, -4.38, -4.16, -3.93], "r²SCAN+rVV10": [-6.27, -5.12, -4.9, -4.68], "optB88-vdW": [-5.96, -4.81, -4.59, -4.37], "RPBE": [-4.19, -3.04, -2.82, -2.6]}, "agreement": "The functionals agree on the sign at 300 °C, where they differ by up to 2.08 eV, or 51% of its mean size."}}, "decomposition_in_the_gas": {"method": "Single points in Gaussian bases in our DFT code, on PBE0-D3(BJ) structures, for the single steps that a search with the learned potential OrbMol-v2 found likeliest. Saddles have transition-state theory's rates, and bonds that break without one a ceiling, from rejoining at every collision. The rates are for 10 Pa of the vapour in 100 Pa of N2, and are forward ones alone, so less is lost where the products rejoin. Surfaces, chains and routes of several steps aren't counted, and can be far faster. Against 5 measured rates of silanes' and aluminium alkyls' eliminations at high pressure, the rates were off by a mean factor of 18.1 in ωB97M-V, 19.8 in PBE0-D3(BJ) and 86.0 in r²SCAN-D4. As free-energy barriers, in ωB97M-V, 8 differences between them of over 0.2 eV (0.68 on average) were 29% off, and 100% had the right sign. So ωB97M-V missed our pass mark (tenfold, with differences under 50% off and 85% right in sign). No transition metal's rate was checked, nor the slowing at low pressure. These rates aren't in the simulation.", "Ir(C2H4)2(acac)": {"no_result": "It isn't given here."}, "O3": {"fastest_at_400_°C": "O3 → O2 + O", "log10 of a ceiling on the calculated channels' forward rate per second at 200, 300 and 400 °C": {"ωB97M-V": [0.5, 1.8, 2.7], "PBE0-D3(BJ)": [0.5, 1.8, 2.7], "r²SCAN-D4": [-1.4, 0.2, 1.4], "ωB97M(2)": [0.3, 1.6, 2.5], "CCSD(T)": [-1.6, 0.1, 1.3]}}}}, "simulated_growth": {"about": "Simulated every 25 °C. Growth is the metal's atoms a nm² in the last cycle, and counts from 0.15. It's unlimited, as in chemical vapour deposition, if it's over 30 or if a dose of the precursor by itself still deposits over a quarter as much after 200 to 1,900 s of it, on the shared steps, which lack any traps or routes that this cycle's add. That deposit may then still be changing, by tenfold or more. What one reactant deposits otherwise is named at about that share, and etching is a net loss of the metal. Such rates assume an endless supply of gas. Self-limited growth needn't be saturated, since the cycle may clear the residues that stop a reactant by itself. A window is where growth is self-limited, the metal's share of the deposit is within 9 at.% of the film's, the precursor doesn't go on depositing with its residues, and no foreign solid is named. One is named only if it's favoured at the end of every dose (in unlimited growth, of the precursor's), among the elements and the incomplete set of compounds, nearly all binary, that were calculated. The face also has to hold over one atom a nm² of each of its foreign elements, even if only in whole ligands, so a solid may be favoured within a window too. Of several, the one that gains most for each of its atoms is named, though another may be more stable. Wherever growth passed those tests as self-limited, up to five cycles were also run with the precursor's dose 100 times as long, and likewise with that of any co-reactant with Al or Zn. The precursor's part of a deposit is its metal, and that co-reactant's is all the rest. Unless that part was then under 4.5 atoms a nm², or under 7.5 times the usual growth, whole runs followed with the dose 10 and 100 times as long, and one that swings gives its mean. A rise from one length to the next is steep if each usual dose's length adds over 0.15 atoms a nm², and over a quarter of the usual growth. Growth doesn't count as self-limited where that part passes 45 atoms a nm² (80 for the precursor on a metal, with a co-reactant of Si or B, or with one of Al or Zn where the precursor alone deposits under 0.15) with or after a steep rise, even if it then levels off. Where the hundredfold dose gave under 45, but over 13.5 and over 22.5 times the usual growth, a dose 1,000 times as long was run too, which counts only if its own rise is steep. All those runs start from the clean face, which a longer dose can poison sooner, so a rise can be missed. The amounts are given up to 400 °C, and not for the further runs. All four functionals put every checked deposition from a halide, a carbonyl or RuO4 too far uphill, by about half of its enthalpy's mean size, so a lack of growth, or etching, may be false even where they agree.", "doubt": "The precursor's carbon has no sink in the model's main runs, so any that stays shuts the face, and limits the growth by assumption. A lack of deposition by the precursor alone, or a window's upper end, is therefore no sign that it's stable. In the other limit, if its carbon can also become graphite with no barrier, which may be too easy, the precursor alone first goes on depositing at 150 °C in rev-vdW-DF2. Only bare C atoms and chains become graphite, so any other fragments can jam the face, and delay that by over 100 K. IrO2 or IrO3 leaves as fast as its vapour pressure in the model allows at 325 to 350 and 425 to 650 °C in rev-vdW-DF2; 500 to 650 °C in r²SCAN+rVV10; 325 to 650 °C in optB88-vdW. That rate is an upper bound, and the pressure can be several powers of ten off, so any etching, onset or end of growth there is unsure. Up to 400 °C the film is etched as IrO3 in only some functionals (50 to 400 °C in RPBE), so that may be their error. At 50 °C that gas's vapour pressure is about 1e-21 Pa in rev-vdW-DF2, 1e-30 Pa in r²SCAN+rVV10, 1e-22 Pa in optB88-vdW and 1e2 Pa in RPBE. Near or below the simulated amounts of O*, DFT's layers rebuild the face or react, so their saturation is unsure, and a real face may go on reacting.", "rev-vdW-DF2": {"outcomes": {"50 to 100 °C": "no growth of Ir, with solid IrO2 favoured", "125 °C": "self-limited growth, with solid IrO2 favoured", "150 to 375 °C": "self-limited growth", "400 °C": "unlimited growth, with solid C favoured", "425 to 650 °C": "etching"}, "°C": [100, 150, 200, 250, 300, 350, 400], "Ir in a cycle": [0, 0.85, 2.0, 2.2, 2.4, 2.0, 0.3], "Ir from the precursor alone, with no sink for its carbon": [0.024, 0, 0, 0, 0.037, 0.18, 0.4], "Ir from the precursor alone, if its residues can form solids, and its carbon graphite, with no barrier": [0.028, 0.17, 2.0, 25, 220, 1400, 6400], "atoms a nm² in a cycle with longer doses of Ir(C2H4)2(acac)": {"375 °C": {"times as long": [1, 10, 100], "Ir": [1.8, 3.6, 22]}}, "still_changing_in_the_last_cycle": "100 °C", "C left in broken ligands by its first dose": [9.4, 9.5, 10, 11, 9.8, 8.1, 6.7], "at_100_°C_where_the_cycles_give_no_growth": {"left_on_each_nm2": {"O*": 15, "CH3C(O)O*": 6.3}, "most_limiting_step": "CH3C(O)O* → CH2C(O)O* + H*, in the dose and purge of O3. Its barrier on the bare face is 1.30 eV. Made ten times faster both ways, it raises the growth a few cycles later from 0.0026 to 0.036, the most of 1 tried that pile up no residue. Over the last 20 of 200 more cycles the mean growth is 0.12 with that haste, and 0.00031 without."}}, "r²SCAN+rVV10": {"outcomes": {"50 to 100 °C": "no growth of Ir, with solid IrO2 favoured", "125 to 150 °C": "self-limited growth, with solid IrO2 favoured", "175 to 400 °C": "self-limited growth", "425 to 575 °C": "unlimited growth, with solid C favoured", "600 to 650 °C": "etching"}, "°C": [100, 150, 200, 250, 300, 350, 400], "Ir in a cycle": [0.13, 1.4, 1.7, 1.8, 1.9, 2.1, 2.3], "Ir from the precursor alone, with no sink for its carbon": [0.016, 0, 0, 0, 0.021, 0.11, 0.4], "Ir from the precursor alone, if its residues can form solids, and its carbon graphite, with no barrier": [0.017, 0.031, 0.45, 4.9, 44, 300, 1600], "atoms a nm² in a cycle with longer doses of Ir(C2H4)2(acac)": {"375 °C": {"times as long": [1, 10, 100], "Ir": [2.1, 3.5, 17]}, "400 °C": {"times as long": [1, 10, 100], "Ir": [2.3, 4.9, 31]}}, "C left in broken ligands by its first dose": [11, 11, 11, 9.8, 10, 9.6, 8.7], "at_100_°C_where_the_cycles_give_no_growth": {"left_on_each_nm2": {"O*": 15, "CH3C(O)O*": 2.8, "Ir(C2H4)*": 2.3}, "most_limiting_step": "CH3C(O)O* → CH2C(O)O* + H*, in the dose and purge of O3. Its barrier on the bare face is 1.21 eV. Made ten times faster both ways, it raises the growth a few cycles later from 0.13 to 0.2, the most of 34 tried that pile up no residue. Over the last 20 of 200 more cycles the mean growth is 0.22 with that haste, and 0.13 without."}}, "optB88-vdW": {"outcomes": {"50 to 150 °C": "no growth of Ir, with solid IrO2 favoured", "175 °C": "self-limited growth, with solid IrO2 favoured", "200 to 350 °C": "self-limited growth", "375 to 400 °C": "unlimited growth, with solid C favoured", "425 to 650 °C": "etching"}, "°C": [100, 150, 200, 250, 300, 350, 400], "Ir in a cycle": [0.0081, 0.091, 1.7, 2.9, 3.7, 3.6, 2.6], "Ir from the precursor alone, with no sink for its carbon": [0.018, 0, 0, 0.006, 0.094, 0.7, 2.2], "Ir from the precursor alone, if its residues can form solids, and its carbon graphite, with no barrier": [0.018, 0.24, 2.7, 32, 280, 1700, 7500], "atoms a nm² in a cycle with longer doses of Ir(C2H4)2(acac)": {"350 °C": {"times as long": [1, 10, 100], "Ir": [3.6, 6.5, 35]}}, "still_changing_in_the_last_cycle": "100 °C", "earlier_cycles_that_did_grow_where_the_last_doesn't,_if_ten_or_more": {"125 °C": 10}, "C left in broken ligands by its first dose": [9.1, 9.1, 13, 14, 14, 10, 5.5], "at_150_°C_where_the_cycles_give_no_growth": {"left_on_each_nm2": {"O*": 14, "CH3C(O)O*": 6.2, "IrO3*": 0.13}, "most_limiting_step": "CH3C(O)O* → CH2C(O)O* + H*, in the dose and purge of O3. Its barrier on the bare face is 1.42 eV. Made ten times faster both ways, it raises the growth a few cycles later from 0.091 to 0.57, the most of 36 tried that pile up no residue. Over the last 20 of 200 more cycles the mean growth is 0.57 with that haste, and 0.09 without."}}, "RPBE": {"outcomes": {"50 °C": "etching, with solid IrO2 favoured", "75 to 650 °C": "etching"}, "°C": [100, 150, 200, 250, 300, 350, 400], "Ir in a cycle": [-1.6, -6200000, -5800000, -5500000, -5300000, -5100000, -4900000], "Ir from the precursor alone, with no sink for its carbon": [0, 0, 0, 0, 0, 0, 0], "Ir from the precursor alone, if its residues can form solids, and its carbon graphite, with no barrier": [0, 0, 0, 0, 0, 0, 0], "C left in broken ligands by its first dose": [0, 0, 0, 0, 0, 0, 0]}, "rev-vdW-DF2, if every adsorbate crowds every other": {"50 to 325 °C": "no growth of Ir, with solid IrO2 favoured", "350 to 375 °C": "self-limited growth", "400 °C": "unlimited growth, with solid C favoured", "425 °C": "etching, with solid C favoured", "450 to 650 °C": "etching"}}, "one_simulated_cycle": {"about": "Cycle 3 of rev-vdW-DF2's simulation at 275 °C, on each nm². Only the largest amounts are given.", "doses": [{"dose": "Ir(C2H4)2(acac)", "gases_given_off_less_taken_up": {"CO2(g)": 4.7, "H2(g)": 4.1, "H2O(g)": 3.5, "C2H4(g)": 2.5, "Ir(C2H4)2(acac)(g)": -2.4, "CO(g)": 1.4, "Hacac(g)": 0.16}, "left_after_its_purge": {"CH*": 6.8, "CH3C(C)O*": 0.51, "CH2C*": 0.22, "C*": 0.17, "CHC*": 0.1}}, {"dose": "O3", "gases_given_off_less_taken_up": {"O2(g)": 2000000, "O3(g)": -1300000, "CO2(g)": 9.3, "H2O(g)": 4.4, "H2(g)": 0.065}, "left_after_its_purge": {"O*": 10}}]}, "simulated_window_up_to_400_°C": {"rev-vdW-DF2": "150 to 375 °C", "r²SCAN+rVV10": "175 to 400 °C", "optB88-vdW": "200 to 350 °C", "RPBE": "none", "agreement": "The functionals disagree on whether there is one.", "rev-vdW-DF2, if every adsorbate crowds every other": "350 to 375 °C", "rev-vdW-DF2, if the steps whose tops weren't found have no barrier": "150 to 375 °C", "what the precursor's own deposition leaves of each window if its carbon can also become graphite with no barrier": {"rev-vdW-DF2": "150 °C", "r²SCAN+rVV10": "175 °C", "optB88-vdW": "none"}, "caveat": "Within rev-vdW-DF2's window, a long dose of the precursor by itself favours solid C. It might go on decomposing on that solid, which the model can't show, so a real window may end far lower.", "solids_within_a_cycle": "At 275 °C rev-vdW-DF2 favours solid C after Ir(C2H4)2(acac), by 0.99 eV an atom; and IrO2 after O3, by 1.02 eV an atom. The model keeps such atoms on top, for another dose to remove, so a real film may be less pure, or that solid.", "self-limited growth, without the window's other conditions": {"rev-vdW-DF2": "125 to 375 °C", "r²SCAN+rVV10": "125 to 400 °C", "optB88-vdW": "175 to 350 °C", "RPBE": "none"}}}